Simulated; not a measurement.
{"formula": "C14H12N2O3", "space_group": "P-1", "property": "effective masses", "method": {"name": "r²SCAN+rVV10 without spin–orbit coupling or phonons, as the bare bands' conductivity masses, averaged over each edge's carriers at 300 K", "program": "The DFT code and BoltzTraP2 26.3.1"}, "notes": ["A carrier's mass is the harmonic mean over directions.", "The distance to the next band is the least at one k-point, among the states within 0.1 eV of the edge.", "A density-of-states mass gives the effective density of states at 300 K, and can lie under the conductivity mass where a band isn't parabolic.", "Values are capped at 50 mₑ. A heavier mass is only rough, and the interpolation's noise can make it far too light.", "Coordinates of k are in the reciprocal axes of the conventional cell.", "The remaining notes are on the crystal's structure and ground state.", "In a crystal of molecules, the gap in r²SCAN+rVV10 was typically 35 to 45% narrower than by G₀W₀ in our tests."], "structure": {"cell": {"a": 5.703, "b": 7.66, "c": 13.351, "alpha": 90.18, "beta": 100.6, "gamma": 108.01}, "sites": [["C", "2i", -0.0013, 0.2224, 0.4833], ["C", "2i", 0.0162, 0.3255, 0.5802], ["C", "2i", 0.042, 0.4974, 0.7674], ["C", "2i", 0.0466, 0.5962, 0.8646], ["C", "2i", 0.1881, 0.6158, 0.2871], ["C", "2i", 0.2014, 0.7044, 0.3794], ["C", "2i", 0.2296, 0.8564, 0.0512], ["C", "2i", 0.2273, 0.1629, 0.3637], ["C", "2i", 0.2449, 0.4445, 0.6326], ["C", "2i", 0.2591, 0.5274, 0.7271], ["C", "2i", 0.3207, 0.1567, 0.8424], ["C", "2i", 0.3431, 0.7287, 0.0258], ["C", "2i", 0.3572, 0.9841, 0.1321], ["C", "2i", 0.4119, 0.02, 0.8136], ["H", "2i", 0.049, 0.8536, 0.0077], ["H", "2i", 0.0893, 0.0267, 0.3568], ["H", "2i", 0.1875, 0.237, 0.2963], ["H", "2i", 0.1441, 0.1686, 0.801], ["H", "2i", 0.2754, 0.0872, 0.1514], ["H", "2i", 0.3547, 0.6359, 0.2549], ["H", "2i", 0.3457, 0.5161, 0.9321], ["H", "2i", 0.3781, 0.7978, 0.4205], ["H", "2i", 0.3082, 0.9246, 0.7488], ["H", "2i", 0.411, 0.4702, 0.5995], ["H", "2i", 0.4167, 0.1535, 0.3747], ["H", "2i", 0.4387, 0.6146, 0.7694], ["O", "2i", 0.1183, 0.335, 0.1284], ["O", "2i", 0.1928, 0.8909, 0.5619], ["O", "2i", 0.2194, 0.2647, 0.4532], ["N", "2i", 0.2486, 0.6067, 0.9399], ["N", "2i", 0.4394, 0.2813, 0.9202]], "relaxed_in": "r²SCAN+rVV10", "starting_structure": "a measured one from the Crystallography Open Database"}, "values": {"electron_mass_mₑ": 4.3, "electron_masses_by_direction_mₑ": {"at 10° from c": 2.0, "at 23° from a": 7.3, "at 17° from the normal to the ac plane": 14}, "electron_density_of_states_mass_mₑ": 5.8, "effective_density_of_conduction_states_at_300_K_per_cm3": 3.5e+20, "conduction_bottom_at": "zone-boundary point k = (0.5, −0.5, 0)", "distance_to_the_next_conduction_band_eV": 0.06, "hole_mass_mₑ": 19, "hole_masses_by_direction_mₑ": {"at 11° from a": 9.7, "at 7° from b": 20, "normal to the ab plane": "over 50"}, "hole_density_of_states_mass_mₑ": 10, "effective_density_of_valence_states_at_300_K_per_cm3": 8.2e+20, "valence_top_at": "zone-boundary point k = (0.5, −0.5, 0)", "distance_to_the_next_valence_band_eV": 0.01}, "ground_state": {"method": "r²SCAN+rVV10", "program": "dft", "energy_above_hull_meV_per_atom": 198, "magnetic_order": "none"}, "notes_on_the_results": {"notes": ["Holes, whose edge lies at the zone-boundary point k = (0.5, −0.5, 0): 9.66 mₑ at 11° from a, 19.5 at 7° from b and 300 normal to the ab plane, with a harmonic mean of 19.0. Their density-of-states mass, with all bands and valleys, is 10.2 mₑ. At the edge's own wavevector, the next band lies 0.22 eV lower. Among the states within 0.1 eV of the edge, that vertical distance falls to about 0.01 eV.", "The remaining notes are on the crystal's structure and ground state.", "Its volume ends 5% smaller than in the measured structure from which it began. The calculation leaves out thermal and zero-point expansion."], "on_the_method": {"known_error": "We have no test on crystals of molecules or on bands as narrow as its electrons' and holes', whose masses depend strongly on the functional, and whose real carriers often hop as small polarons."}}, "run_times": {"this_property": ["r²SCAN+rVV10 single point with band energies, 6 runs (62 atoms, 24 k-points): from 15 s (bands at 1 k-point) to 77 s (bands at 320 k-points) on 16 vCPUs (Intel Xeon), summing to 4.2 min.", "BoltzTraP2, band interpolation and Boltzmann transport (62 atoms, 5 bands, 460 irreducible k-points): 4 s on 4 vCPUs (AMD EPYC).", "Together these used 67 vCPU-minutes."]}}